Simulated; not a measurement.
{"formula": "SrMg2Pt4Ge4", "space_group": "I-42m", "property": "Bader charges", "method": {"name": "r²SCAN, with Bader's analysis of the density", "program": "our DFT code", "known_error": "In our tests on over 100 crystals, our DFT code's and VASP's mean charges of an element differed by 0.01 e in the median, and by about 0.3 e at most, in perchlorates, where our DFT code's match a calculation with all the electrons."}, "notes": ["A Bader charge is not an oxidation state: in a salt it's usually smaller, and in an alloy it also counts how the atoms share the space.", "Our own script averages the atoms' charges, and gives any maximum of the density on a bond between two like atoms of a non-metal or metalloid to those atoms.", "Electrons between the atoms, as in an electride, count as an atom's unless the density has a maximum there.", "The values leave out spin–orbit coupling."], "structure": {"cell": {"a": 7.037, "c": 8.696}, "sites": [["Sr", "2a", 0, 0, 0], ["Mg", "4c", 0, 0.5, 0], ["Pt", "8i", 0.1727, 0.1727, 0.4002], ["Ge", "8i", 0.1788, 0.1788, 0.686]], "relaxed_in": "r²SCAN", "starting_structure": "a calculated one, made by putting other elements into a structure from the Materials Project or the Crystallography Open Database and relaxing it with the learned potential PET-OMat"}, "values": {"mean_charges_e": {"Sr": 1.41, "Mg": 1.58, "Pt": -1.39, "Ge": 0.25}, "mean_basin_volumes_Å3": {"Sr": 18.5, "Mg": 7.0, "Pt": 26.9, "Ge": 18.8}}, "ground_state": {"method": "r²SCAN", "program": "our DFT code", "energy_above_hull_meV_per_atom": 36, "magnetic_order": "none"}, "run_times": {"this_property": ["Our DFT code, r²SCAN single point with Bader charges (11 atoms, 432 k-points): 44 s on 4 vCPUs (AMD EPYC)."]}}